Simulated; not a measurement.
{"series": "an adatom's exchange into the top layer, as the dopant changes (its sublattice: cation sites; crystal: GaAs; face: (110); cover: none)", "what_changes": "the dopant", "about": "These values are gathered from the members' own records, and the series may have further members that aren't given here. A pair of members is compared in the methods that have both. The methods disagree on it if two put it in opposite orders, each by more than any stated margin, and it's otherwise too close to tell if one is within that margin. Signs are counted likewise. A percentage is null where the mean size is within the margin. Agreement between methods doesn't show that they're right.", "quantities": [{"quantity": "the barrier from the lowest earlier minimum on the surface to the saddle, in eV", "methods_and_checks": ["Plane-wave PAW DFT on slabs in the DFT code, with no zero-point terms. A learned potential proposed the structures, r²SCAN+rVV10 converged them, and any other method is a single point on those. This sort of step hasn't been checked against measurements. Where 17 of our saddles' energies from the gas were set against experiments, mostly for small molecules on silicon and metals, r²SCAN+rVV10 was off by 0.38 eV on average (70% of their mean size), and too low in 16. On the same structures the error was 0.30 eV (55%) in rev-vdW-DF2, 0.28 eV (51%) in RPBE. RPBE has no dispersion term, so can put a state that dispersion binds, as it does a large adsorbed molecule, far too high. The methods' agreement is therefore also counted without it."], "members": [{"member": "Al", "r²SCAN+rVV10": 0.89, "HSE06-D3(BJ)": 0.9, "rev-vdW-DF2": 0.78, "RPBE": 0.81}, {"member": "Be", "r²SCAN+rVV10": 0.32, "HSE06-D3(BJ)": 0.31, "rev-vdW-DF2": 0.22, "RPBE": 0.2, "ωB97M-V": 0.39}, {"member": "In", "note": "Its own record lists a doubt. ", "r²SCAN+rVV10": 1.5, "HSE06-D3(BJ)": 1.55, "rev-vdW-DF2": 1.3, "RPBE": 1.44}, {"member": "Mg", "r²SCAN+rVV10": 1.17, "HSE06-D3(BJ)": 1.13, "rev-vdW-DF2": 0.98, "RPBE": 1.0}, {"member": "Si", "r²SCAN+rVV10": 0.86, "HSE06-D3(BJ)": 0.89, "rev-vdW-DF2": 0.55, "RPBE": 0.51}, {"member": "Sn", "r²SCAN+rVV10": 1.23, "HSE06-D3(BJ)": 1.24, "rev-vdW-DF2": 0.99, "RPBE": 0.95}, {"member": "Zn", "r²SCAN+rVV10": 1.12, "HSE06-D3(BJ)": 1.17, "rev-vdW-DF2": 1.06, "RPBE": 1.09, "ωB97M-V": 1.13}], "agreement": {"margin": 0.03, "all methods but RPBE": {"on_each_member's_sign": {"agree": 7, "disagree": 0}, "on_each_pair's_order": {"agree": 17, "disagree": 2, "too_close_to_tell": 2}}, "all methods": {"on_each_member's_sign": {"agree": 7, "disagree": 0}, "on_each_pair's_order": {"agree": 17, "disagree": 3, "too_close_to_tell": 1}}, "HSE06-D3(BJ) against r²SCAN+rVV10": {"on_each_member's_sign": {"agree": 7, "disagree": 0}, "on_each_pair's_order": {"agree": 19, "disagree": 1, "too_close_to_tell": 1}, "mean_difference": 0.0143, "mean_absolute_difference_as_percent_of_the_mean_size": 2.8, "mean_absolute_difference_in_changes_between_members_as_percent_of_their_mean_size": 9.0}, "rev-vdW-DF2 against r²SCAN+rVV10": {"on_each_member's_sign": {"agree": 7, "disagree": 0}, "on_each_pair's_order": {"agree": 17, "disagree": 2, "too_close_to_tell": 2}, "mean_difference": -0.173, "mean_absolute_difference_as_percent_of_the_mean_size": 17.1, "mean_absolute_difference_in_changes_between_members_as_percent_of_their_mean_size": 24.6}, "ωB97M-V against r²SCAN+rVV10": {"on_each_member's_sign": {"agree": 2, "disagree": 0}, "on_each_pair's_order": {"agree": 1, "disagree": 0}, "mean_difference": 0.04, "mean_absolute_difference_as_percent_of_the_mean_size": 5.6, "mean_absolute_difference_in_changes_between_members_as_percent_of_their_mean_size": 7.5}, "RPBE against r²SCAN+rVV10": {"on_each_member's_sign": {"agree": 7, "disagree": 0}, "on_each_pair's_order": {"agree": 17, "disagree": 3, "too_close_to_tell": 1}, "mean_difference": -0.156, "mean_absolute_difference_as_percent_of_the_mean_size": 15.4, "mean_absolute_difference_in_changes_between_members_as_percent_of_their_mean_size": 32.7}}}, {"quantity": "the largest rise on the whole way from the reactants to the products, any desorption included, in eV", "methods_and_checks": ["Plane-wave PAW DFT on slabs in the DFT code, with no zero-point terms. A learned potential proposed the structures, r²SCAN+rVV10 converged them, and any other method is a single point on those. This sort of step hasn't been checked against measurements. Where 17 of our saddles' energies from the gas were set against experiments, mostly for small molecules on silicon and metals, r²SCAN+rVV10 was off by 0.38 eV on average (70% of their mean size), and too low in 16. On the same structures the error was 0.30 eV (55%) in rev-vdW-DF2, 0.28 eV (51%) in RPBE. RPBE has no dispersion term, so can put a state that dispersion binds, as it does a large adsorbed molecule, far too high. The methods' agreement is therefore also counted without it."], "members": [{"member": "Al", "r²SCAN+rVV10": 0.89, "HSE06-D3(BJ)": 0.9, "rev-vdW-DF2": 0.78, "RPBE": 0.81}, {"member": "Be", "r²SCAN+rVV10": 0.32, "HSE06-D3(BJ)": 0.31, "rev-vdW-DF2": 0.22, "RPBE": 0.2, "ωB97M-V": 0.39}, {"member": "In", "note": "Its own record lists a doubt. ", "r²SCAN+rVV10": 1.5, "HSE06-D3(BJ)": 1.55, "rev-vdW-DF2": 1.3, "RPBE": 1.44}, {"member": "Mg", "r²SCAN+rVV10": 1.17, "HSE06-D3(BJ)": 1.13, "rev-vdW-DF2": 0.98, "RPBE": 1.0}, {"member": "Si", "r²SCAN+rVV10": 0.86, "HSE06-D3(BJ)": 0.89, "rev-vdW-DF2": 0.55, "RPBE": 0.51}, {"member": "Sn", "r²SCAN+rVV10": 1.23, "HSE06-D3(BJ)": 1.24, "rev-vdW-DF2": 0.99, "RPBE": 0.95}, {"member": "Zn", "r²SCAN+rVV10": 1.12, "HSE06-D3(BJ)": 1.17, "rev-vdW-DF2": 1.06, "RPBE": 1.09, "ωB97M-V": 1.13}], "agreement": {"margin": 0.03, "all methods but RPBE": {"on_each_member's_sign": {"agree": 7, "disagree": 0}, "on_each_pair's_order": {"agree": 17, "disagree": 2, "too_close_to_tell": 2}}, "all methods": {"on_each_member's_sign": {"agree": 7, "disagree": 0}, "on_each_pair's_order": {"agree": 17, "disagree": 3, "too_close_to_tell": 1}}, "HSE06-D3(BJ) against r²SCAN+rVV10": {"on_each_member's_sign": {"agree": 7, "disagree": 0}, "on_each_pair's_order": {"agree": 19, "disagree": 1, "too_close_to_tell": 1}, "mean_difference": 0.0143, "mean_absolute_difference_as_percent_of_the_mean_size": 2.8, "mean_absolute_difference_in_changes_between_members_as_percent_of_their_mean_size": 9.0}, "rev-vdW-DF2 against r²SCAN+rVV10": {"on_each_member's_sign": {"agree": 7, "disagree": 0}, "on_each_pair's_order": {"agree": 17, "disagree": 2, "too_close_to_tell": 2}, "mean_difference": -0.173, "mean_absolute_difference_as_percent_of_the_mean_size": 17.1, "mean_absolute_difference_in_changes_between_members_as_percent_of_their_mean_size": 24.6}, "ωB97M-V against r²SCAN+rVV10": {"on_each_member's_sign": {"agree": 2, "disagree": 0}, "on_each_pair's_order": {"agree": 1, "disagree": 0}, "mean_difference": 0.04, "mean_absolute_difference_as_percent_of_the_mean_size": 5.6, "mean_absolute_difference_in_changes_between_members_as_percent_of_their_mean_size": 7.5}, "RPBE against r²SCAN+rVV10": {"on_each_member's_sign": {"agree": 7, "disagree": 0}, "on_each_pair's_order": {"agree": 17, "disagree": 3, "too_close_to_tell": 1}, "mean_difference": -0.156, "mean_absolute_difference_as_percent_of_the_mean_size": 15.4, "mean_absolute_difference_in_changes_between_members_as_percent_of_their_mean_size": 32.7}}}, {"quantity": "the reaction energy, in eV", "methods_and_checks": ["Plane-wave PAW DFT on slabs in the DFT code, with no zero-point terms. A learned potential proposed the structures, r²SCAN+rVV10 converged them, and any other method is a single point on those. This sort of step hasn't been checked against measurements. Where 17 of our saddles' energies from the gas were set against experiments, mostly for small molecules on silicon and metals, r²SCAN+rVV10 was off by 0.38 eV on average (70% of their mean size), and too low in 16. On the same structures the error was 0.30 eV (55%) in rev-vdW-DF2, 0.28 eV (51%) in RPBE. RPBE has no dispersion term, so can put a state that dispersion binds, as it does a large adsorbed molecule, far too high. The methods' agreement is therefore also counted without it."], "members": [{"member": "Al", "r²SCAN+rVV10": -0.57, "HSE06-D3(BJ)": -0.68, "rev-vdW-DF2": -0.59, "RPBE": -0.65}, {"member": "Be", "r²SCAN+rVV10": -1.12, "HSE06-D3(BJ)": -1.19, "rev-vdW-DF2": -1.22, "RPBE": -1.22, "ωB97M-V": -1.09}, {"member": "In", "note": "Its own record lists a doubt. ", "r²SCAN+rVV10": 0.43, "HSE06-D3(BJ)": 0.39, "rev-vdW-DF2": 0.4, "RPBE": 0.46}, {"member": "Mg", "r²SCAN+rVV10": -0.4, "HSE06-D3(BJ)": -0.41, "rev-vdW-DF2": -0.37, "RPBE": -0.35}, {"member": "Si", "note": "In RPBE another of its products lies lower. ", "r²SCAN+rVV10": -0.8, "HSE06-D3(BJ)": -0.82, "rev-vdW-DF2": -0.93, "RPBE": -0.96}, {"member": "Sn", "note": "In RPBE another of its products lies lower. ", "r²SCAN+rVV10": -0.02, "HSE06-D3(BJ)": -0.11, "rev-vdW-DF2": -0.14, "RPBE": -0.12}, {"member": "Zn", "r²SCAN+rVV10": -0.25, "HSE06-D3(BJ)": -0.24, "rev-vdW-DF2": -0.2, "RPBE": -0.18, "ωB97M-V": -0.23}], "agreement": {"margin": 0.03, "all methods but RPBE": {"on_each_member's_sign": {"agree": 6, "disagree": 0, "too_close_to_tell": 1}, "on_each_pair's_order": {"agree": 21, "disagree": 0}}, "all methods": {"on_each_member's_sign": {"agree": 6, "disagree": 0, "too_close_to_tell": 1}, "on_each_pair's_order": {"agree": 21, "disagree": 0}}, "HSE06-D3(BJ) against r²SCAN+rVV10": {"on_each_member's_sign": {"agree": 6, "disagree": 0, "too_close_to_tell": 1}, "on_each_pair's_order": {"agree": 21, "disagree": 0}, "mean_difference": -0.0471, "mean_absolute_difference_as_percent_of_the_mean_size": 9.7, "mean_absolute_difference_in_changes_between_members_as_percent_of_their_mean_size": 8.7}, "rev-vdW-DF2 against r²SCAN+rVV10": {"on_each_member's_sign": {"agree": 6, "disagree": 0, "too_close_to_tell": 1}, "on_each_pair's_order": {"agree": 21, "disagree": 0}, "mean_difference": -0.0457, "mean_absolute_difference_as_percent_of_the_mean_size": 13.4, "mean_absolute_difference_in_changes_between_members_as_percent_of_their_mean_size": 14.1}, "ωB97M-V against r²SCAN+rVV10": {"on_each_member's_sign": {"agree": 2, "disagree": 0}, "on_each_pair's_order": {"agree": 1, "disagree": 0}, "mean_difference": 0.025, "mean_absolute_difference_as_percent_of_the_mean_size": 3.6, "mean_absolute_difference_in_changes_between_members_as_percent_of_their_mean_size": 1.1}, "RPBE against r²SCAN+rVV10": {"on_each_member's_sign": {"agree": 6, "disagree": 0, "too_close_to_tell": 1}, "on_each_pair's_order": {"agree": 21, "disagree": 0}, "mean_difference": -0.0414, "mean_absolute_difference_as_percent_of_the_mean_size": 16.4, "mean_absolute_difference_in_changes_between_members_as_percent_of_their_mean_size": 17.2}}}]}